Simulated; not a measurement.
{"material": "amorphous SiO₂/largely crystalline HfO₂ with an oxide layer of 75% Ge and 25% Sc", "family": "dipole layers between amorphous silica and largely crystalline hafnia", "design": {"dopant": "Ge", "codopant": "Sc", "share": 25}, "added_cations_1e14_per_cm2": {"Ge": 5.44, "Sc": 1.81}, "method": "Learned potentials made this structure. NEP89 quenched the two films, and PET-MAD relaxed them, and then, with every mass set to 25 u, melted the middle of the stack at 5000 K, held it at 3200 K for 4.5 ps, cooled it to 1400 K in 9 ps and then to 100 K, and relaxed it. r²SCAN in our DFT code at 500 eV (PAW, Γ point, dipole correction) then relaxed it for up to 12 steps, towards 0.12 eV/Å. Atoms tagged 0 stayed where the potentials put them, and those tagged 2 moved as one body. The undoped stacks' and crystalline oxides' values were calculated beforehand in our DFT code, with the same PAW files. A threshold shift is the vacuum step of a blank, which is the same stack with a layer of HfO₂, less this stack's.", "check_against_measurements": {"summary": "This method missed its check against measured shifts twice. At first, against the stack with no layer, only three of La, Al, Y, Mg and Sc had the right sign, where four were asked. The blank was brought in after that, and Ti, Ta, Sr and three lanthanides were tried, the last with Y standing in for them in the melt. Differences between layers were then 0.32 V off (root mean square), where 0.25 was allowed and predicting no change gives 0.44. Against the blank, ten of the 11 shifts were too negative, and two of the three measured as positive weren't reproduced. The most negative shift was about twice the largest reported for it, and for the four new elements with negative measured shifts, differences were no better than predicting none. So the check supports a large change's direction, and not its size. Most measured doses are unknown, and two values are inferred from abstracts. The other elements, and the gap, thickness and energy, are unchecked.", "properties": {"threshold shift": {"bar": "missed, with differences between layers 0.32 V off, where 0.25 was allowed and predicting no change gives 0.44, and two of three measured positive shifts not reproduced", "least_change_taken_as_resolved": "0.75 V"}}}, "limits": "There is no silicon channel, gate metal or fixed charge, and the layer was put at the interface by hand. The potentials have no explicit long-range electrostatics. PET-MAD's energies favour large dipoles more than r²SCAN's do, so it probably exaggerates differences between layers. The slab's free faces can set its gap. The melt's height is fixed by an assumed volume for each oxide, which the added thickness mostly repeats.", "zero_of_the_shifts": "The blank only adds HfO₂ to HfO₂, which should shift nothing, yet its vacuum step lies 0.26 ± 0.05 V from that of the stack with no layer, for an unknown cause. So the zero of these shifts is unsure by about that much, and those from the blank were mostly more negative than the measured ones. This layer's mean shift is negative from the blank and positive from the stack with no layer, so the calculation doesn't show which way it moves a threshold.", "cells": 125, "threshold_shift_V": {"mean": -0.176, "standard_error": 0.079}, "added_thickness_angstrom": {"mean": 2.555, "standard_error": 0.023}, "slab_gap_r2SCAN_plus_HSE06_opening_eV": {"mean": 4.826, "standard_error": 0.049}, "energy_per_cation_from_crystalline_oxide_eV": {"mean": 0.319, "standard_error": 0.029}, "single_cells_shifts_V": [0.71, -0.35, -0.86, -2.37, -0.39, 1.54, 0.1, -1.34, -0.14, 0.44, -2.08, 0.07, -1.28, -0.2, -0.13, 1.88, -0.49, -0.01, 1.46, -1.13, -0.37, 0.72, 1.08, 0.59, -1.28, 0.03, -0.16, 0.39, 0.33, 2.2, -1.05, -0.4, -0.5, -0.02, -0.37, 0.79, -0.88, 0.72, 0.27, 0.02, 0.24, 0.62, 0.19, 0.52, 0.84, 0.35, 0.76, 0.67, 0.07, -0.6, -1.2, -2.08, -0.06, 0.68, -0.27, -1.06, 0.52, -0.25, -0.77, 0.31, -0.96, -0.06, -0.66, -0.3, -0.18, 1.07, 0.03, -0.94, 0.54, 1.72, 1.02, 1.41, -0.36, 0.44, -0.76, -1.44, -1.52, -0.14, -0.36, 0.18, 0.22, -1.48, -1.18, -0.34, -0.23, 0.73, -0.75, 0.49, -0.42, 0.35, 0.63, -0.52, -0.27, 0.13, -0.78, -0.48, -0.5, -1.09, -1.76, -1.98, 0.76, -1.61, 0.36, -0.01, -0.51, -1.15, 0.84, -0.38, 0.3, -1.34, -0.58, -0.97, 0.63, -0.88, -0.14, -0.42, -0.44, -2.36, 0.92, 0.44, 0.55, -1.38, -0.57, -1.32, 0.67], "report": "Means over 125 cells, each ± its standard error. Learned potentials melted, quenched and relaxed them, and r²SCAN relaxed their middles further.\nLeft out: 3 because the gap was under 0.2 eV.\nThreshold shift from the blank: −0.18 ± 0.08 V. Single cells scatter by 0.89 V, with quartiles of −0.76, −0.16 and +0.44 V.\nThat is a dipole of −0.06 ± 0.03 D for each added cation, counted positive where the hafnia's side is positive.\nFrom the stack with no layer, the shift would be +0.09 ± 0.07 V. The check against measurements didn't settle which zero is better. The two zeros give opposite signs here.\nFormal ionic charges on the same atoms, with no electronic screening, would give −0.57 ± 0.30 V from the blank.\nIn 4 of the cells, HSE06 at fixed atoms moves the shift by −0.06 ± 0.02 V. That isn't included.\nNo measured shift was compared for Ge.\nMeasured with Sc alone, in other stacks: −0.05 V for a whole film of its oxide, with fixed charge taken out (Adachi et al., ECS Transactions 11(4), 157, 2007).\nGe: effective coordination number 4.1, with Ge–O bonds of 1.77 Å. Of its oxygens, 27% also bind Si and 59% Hf. Its depths have a standard deviation of 1.9 Å.\nSc: effective coordination number 4.5, with Sc–O bonds of 2.05 Å. Of its oxygens, 33% also bind Si and 61% Hf. Its depths have a standard deviation of 1.9 Å.\nAgainst the stack with no layer, Si–O–Si bridges change by −1.3 ± 0.2 a cell, and oxygens on just one Si by +2.7 ± 0.4. Against the blank, whose HfO₂ itself opens about two bridges, they change by +0.8 ± 0.2 and −1.5 ± 0.4.\nThickness added to the stack with no layer: +2.56 ± 0.02 Å. The melt was held 2.45 Å taller, by an assumed 33.8 Å³ for each added cation with its oxygen, so this thickness mostly repeats an input.\nGap of the whole slab: 4.83 ± 0.05 eV, against 5.09 in the blank. It is r²SCAN's mean of 3.75 eV, plus the 1.08 eV that HSE06 adds in 4 of the cells.\nIn r²SCAN the highest filled state lies 95% on O, with 34% in the two unmelted outer layers. In r²SCAN the lowest empty state lies 50% on O, 24% on Hf, 16% on Ge, 7% on Sc, with 24% in the two unmelted outer layers. A state's shares are as our DFT code divides it among the atoms, and another division would give other shares.\nEnergy to take in a cation from GeO₂ (space group 136, relaxed in r²SCAN in VASP) and Sc₂O₃ (space group 206, relaxed in r²SCAN in VASP): +0.32 ± 0.03 eV. It includes what the fast quench leaves in the glass.\nr²SCAN's root mean square force on the melted atoms was 0.18 eV/Å before it relaxed them. The largest force left in a cell has a median of 0.10 eV/Å, and is at most 2.38.", "run_times": ["melt and quench of 2 cells with the learned potential PET-MAD, 64 runs (167 atoms): 2,068 to 11,118 s each on 4 vCPUs (AMD EPYC, Intel Xeon).", "r²SCAN relaxation in our DFT code, 128 runs (167 atoms): 99 to 1,210 s each on 16 vCPUs (AMD EPYC, Intel Xeon).", "HSE06 single point in our DFT code, 4 runs (167 atoms): 429 to 736 s each on 16 vCPUs (AMD EPYC)."]}